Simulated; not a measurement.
{"formula": "Y3Al5O12", "space_group": "Ia-3d", "property": "vacancy", "of": {"defect": "Y vacancy", "charge": 0}, "method": {"name": "r²SCAN supercell, relaxed in a fixed cell", "program": "dft", "known_error": "In 25 pure metals the vacancy's energy was 0.3 eV from the measured one on average and up to 1.1 eV off, and five vacancies other than O's in compounds with a gap were 0.2 to 1.1 eV too low; no alloy or metallic compound was checked, and of magnetic compounds only two oxides, whose O vacancies were 0.3 and 0.9 eV too high."}, "notes": ["Those differ slightly, which adds to the error of any difference between the runs, and can by itself fail a check.", "It is in a supercell of 80 atoms that repeats every 10.4 Å.", "In the compound the chemical potential of Y is at most its element's, and wherever it is lower, the vacancy costs less by as much.", "Only the neutral defect was calculated, though in a crystal with a gap a charged one may cost less.", "The remaining notes are on the crystal's structure and ground state.", "The gap in r²SCAN is typically 20 to 30% too narrow, by our tests."], "caution": "Some of these results are doubtful; see the notes after them.", "values": {"formation_energy_with_its_atom_put_in_its_element_eV": 15.07, "the_same_with_no_atom_moved_eV": 15.88, "element_as": "hcp Y (space group P6_3/mmc, ferromagnetic in r²SCAN, unlike the real metal; the moments lower that metal by about 40 meV per Y atom)", "change_of_net_moment_muB": 3.0}, "structure": {"cell": {"a": 12.01}, "sites": [["Y", "24c", 0.125, 0, 0.25], ["Al", "16a", 0, 0, 0], ["Al", "24d", 0.375, 0, 0.25], ["O", "96h", 0.0307, 0.0504, 0.6489]], "relaxed_in": "r²SCAN", "starting_structure": "a measured one from the Crystallography Open Database"}, "ground_state": {"method": "r²SCAN", "program": "dft", "energy_above_hull_meV_per_atom": 0, "magnetic_order": "none"}, "notes_on_the_results": {"notes": ["Relaxing moves the nearest atoms: 8 O by 0.13 Å outwards on average.", "The crystal's gap in r²SCAN is 5.10 eV, and the vacancy leaves 3.0 empty states in it, about 0.5 eV above the valence band (from 0.1 to 0.7 eV in this cell). Its filled levels lie up to about 0.2 eV above the valence band.", "Many real oxides, nitrides and halides trap a hole on one or two anions beside a cation's vacancy, and a functional without exact exchange tends to spread it. So such a vacancy's empty levels may lie much deeper in the gap, and nothing here shows that it is a shallow acceptor.", "A learned potential (PET-OMat) gave DFT its first guess. It also pushed the atoms around this vacancy to look for other minima, and the lowest that it reached in that way led DFT to a higher form. Four further starting structures for DFT had a new bond between two of the vacancy's anions. Those gave no clearly lower form. Also relaxed: the same site from a pushed guess, 0.66 eV higher (its largest move is O's 0.92 Å, its shortest new contact is O–O at 1.50 Å and its highest filled level lies about 0.5 eV above the valence band); the same site from a starting structure with bonded anions, 0.71 eV higher (its largest move is O's 0.74 Å, its shortest new contact is O–O at 1.49 Å and its highest filled level lies about 0.5 eV above the valence band); the same site from a starting structure with bonded anions, 1.20 eV higher (its largest move is O's 0.71 Å, its shortest new contact is O–O at 1.47 Å and its highest filled level lies about 0.6 eV above the valence band); the same site from a starting structure with bonded anions, 1.67 eV higher."]}, "run_times": {"this_property": ["The learned potential PET-OMat, relaxations of a supercell with a vacancy (79 atoms, 1 defect position): 1.8 min on 16 vCPUs (AMD EPYC).", "r²SCAN relaxation in a fixed cell, 13 runs (2×2×2 k-mesh): from 16 s (80 atoms, 4 steps) to 2.7 min (79 atoms, spin-polarised, 13 steps) on 16 vCPUs (AMD EPYC), summing to 13 min.", "r²SCAN single point, 16 runs: from 9 s (80 atoms, 3×3×3 k-mesh) to 53 s (79 atoms, 2×2×2 k-mesh, spin-polarised) on 16 vCPUs (AMD EPYC), summing to 9.3 min.", "r²SCAN single point (80 atoms, 2×2×2 k-mesh): 16 s on 4 vCPUs (Intel Xeon 6975P-C).", "r²SCAN single point (79 atoms, 2×2×2 k-mesh, spin-polarised): 2.9 min on 16 vCPUs (AMD EPYC).", "Together these used 7.2 vCPU-hours.", "Its runs, timed or not, include those on the perfect crystal, but not any shared ones behind its element's energy."]}}